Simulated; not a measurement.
{"formula": "Pd8In2P", "space_group": "Immm", "property": "Bader charges", "method": {"name": "r²SCAN, with Bader's analysis of the density", "program": "our DFT code", "known_error": "In our tests on over 100 crystals, our DFT code's and VASP's mean charges of an element differed by 0.01 e in the median, and by about 0.3 e at most, in perchlorates, where our DFT code's match a calculation with all the electrons."}, "notes": ["Sites are numbered by element in the order of the structure's list, and are given only where an element's atoms differ by 0.05 e or more.", "A Bader charge is not an oxidation state: in a salt it's usually smaller, and in an alloy it also counts how the atoms share the space.", "Our own script averages the atoms' charges, and gives any maximum of the density on a bond between two like atoms of a non-metal or metalloid to those atoms.", "Electrons between the atoms, as in an electride, count as an atom's unless the density has a maximum there."], "structure": {"cell": {"a": 4.519, "b": 5.68, "c": 13.602}, "sites": [["Pd", "4g", 0, 0.2435, 0], ["Pd", "4i", 0, 0, 0.1899], ["Pd", "8l", 0, 0.2447, 0.3711], ["In", "4j", 0.5, 0, 0.3152], ["P", "2b", 0, 0.5, 0.5]], "relaxed_in": "r²SCAN", "starting_structure": "a calculated one from the Alexandria database"}, "values": {"mean_charges_e": {"Pd": -0.22, "In": 0.81, "P": 0.14}, "charges_of_unlike_sites_e": {"Pd1": -0.11, "Pd2": -0.3, "Pd3": -0.23}, "mean_basin_volumes_Å3": {"Pd": 16.6, "In": 14.8, "P": 12.3}}, "ground_state": {"method": "r²SCAN", "program": "our DFT code", "energy_above_hull_meV_per_atom": 68, "magnetic_order": "none"}, "run_times": {"this_property": ["Our DFT code, r²SCAN single point with Bader charges (11 atoms, 540 k-points): 67 s on 4 vCPUs (Intel Xeon)."]}}